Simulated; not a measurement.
{"formula": "MgMnS2", "space_group": "R3m", "property": "Bader charges", "method": {"name": "r²SCAN, with Bader's analysis of the density", "program": "our DFT code", "known_error": "In our tests on over 100 crystals, our DFT code's and VASP's mean charges of an element differed by 0.01 e in the median, and by about 0.3 e at most, in perchlorates, where our DFT code's match a calculation with all the electrons."}, "notes": ["Sites are numbered by element in the order of the structure's list, and are given only where an element's atoms differ by 0.05 e or more.", "A Bader charge is not an oxidation state: in a salt it's usually smaller, and in an alloy it also counts how the atoms share the space.", "Our own script averages the atoms' charges, and gives any maximum of the density on a bond between two like atoms of a non-metal or metalloid to those atoms.", "The remaining notes are on the crystal's structure and ground state.", "r²SCAN can choose the wrong magnetic order, or give one to a crystal that really has none."], "caution": "The crystal's structure or ground state is in some doubt; see the notes after the results.", "structure": {"cell": {"a": 3.968, "c": 19.458}, "sites": [["Mg", "3a", 0, 0, 0], ["Mn", "3a", 0, 0, 0.5], ["S", "3a", 0, 0, 0.3757], ["S", "3a", 0, 0, 0.8737]], "relaxed_in": "r²SCAN", "starting_structure": "a calculated one from the Alexandria database"}, "values": {"mean_charges_e": {"Mg": 1.68, "Mn": 1.23, "S": -1.45}, "charges_of_unlike_sites_e": {"S1": -1.56, "S2": -1.34}, "mean_basin_volumes_Å3": {"Mg": 6.3, "Mn": 14.2, "S": 34.0}}, "ground_state": {"method": "r²SCAN", "program": "our DFT code", "energy_above_hull_meV_per_atom": 27, "magnetic_order": "antiferromagnetic"}, "notes_on_the_results": {"notes": ["The remaining notes are on the crystal's structure and ground state.", "A non-collinear magnetic order, of which none was calculated, is likely to be lower.", "In its magnetic order, a distortion shifts atoms by up to 0.02 Å, which is averaged out in the structure that is given.", "Without a U, the gap in r²SCAN of a compound with moments on an open d shell can be several times too narrow."]}, "run_times": {"this_property": ["Our DFT code, r²SCAN single point with Bader charges (16 atoms, 128 k-points, spin-polarised): 30 s on 16 vCPUs (AMD EPYC)."]}}